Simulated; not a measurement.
{"formula": "Sc2Ga3Al3", "space_group": "Pmmm", "property": "orbital make-up of the electronic states", "method": {"name": "r²SCAN, with Löwdin's projections of the states", "program": "our DFT code", "known_error": "In our tests on 61 crystals, our DFT code and VASP agreed within 0.05 eV on a centre and 1 point on a share nine times in ten, but another choice of orbitals often changes a share by 10 to 60% of itself, and typically moves a centre by 0.1 eV, or by 0.3 for an early metal's d and 0.7 for a metal's p."}, "notes": ["Our DFT code projects the states on free atoms' orbitals, made orthogonal by Löwdin's method, and our own script averages over energy, so counts and shares are approximate.", "A shell's centre is the mean energy of the middle 80% of its filled states, over all its element's atoms, and its marks are the means around their 10% and 90% points. Its count includes its share of the bonds, so a formally empty shell has one too.", "Energies are from the Fermi level, and states are counted down to −17 eV. A shell may have gaps between its marks, so its centre is a mean and needn't be a level. Weight in a distant band can pull a mark far out, and the centre too.", "Densities of states are of both spins, and are converged to about 5%, except beside narrow peaks and in dips. Those at the Fermi level are averaged over about 0.1 eV, so beside a steep edge they take in its tail.", "The rest of the states lies in shells that aren't named, such as most elements' outer s, or in no orbital, as between the atoms. Most metals' empty p shells aren't projected on, so their neighbours' counts and shares take in part of that weight.", "The d shell of Sc is wide enough to take in part of the neighbours' states, so its weight in the filled states and at the Fermi level can be too high."], "values": {"filled_shells": {"Sc 3d": {"electrons_per_atom": 2.2, "centre_eV": -2.27, "lower_mark_eV": -5.9, "upper_mark_eV": -0.4}, "Ga 4s": {"electrons_per_atom": 1.1, "centre_eV": -6.77, "lower_mark_eV": -9.9, "upper_mark_eV": -2.6}, "Ga 4p": {"electrons_per_atom": 2.2, "centre_eV": -3.74, "lower_mark_eV": -8.1, "upper_mark_eV": -1.1}, "Al 3p": {"electrons_per_atom": 2.1, "centre_eV": -3.98, "lower_mark_eV": -8.7, "upper_mark_eV": -1.1}}, "states_at_the_fermi_level_per_eV_per_atom": 0.32, "mean_states_per_eV_per_atom_in_ranges_from_the_fermi_level": {"−1.5 to 0 eV": 0.32, "−0.3 to 0 eV": 0.31, "0 to 0.3 eV": 0.33, "0 to 1.5 eV": 0.43}, "shares_at_the_fermi_level_percent": {"Sc 3d": 40, "Al 3p": 22, "Ga 4p": 20, "Ga 4s": 7, "the rest": 10}, "states_at_the_fermi_level_per_eV_per_atom_of_its_element": {"Sc 3d": 0.52, "Ga 4s": 0.064, "Ga 4p": 0.17, "Al 3p": 0.19}}, "structure": {"cell": {"a": 4.045, "b": 4.075, "c": 8.154}, "sites": [["Sc", "2q", 0, 0, 0.2472], ["Ga", "1b", 0.5, 0, 0], ["Ga", "2t", 0.5, 0.5, 0.2557], ["Al", "1d", 0.5, 0, 0.5], ["Al", "1e", 0, 0.5, 0], ["Al", "1g", 0, 0.5, 0.5]], "relaxed_in": "r²SCAN", "starting_structure": "a calculated one from the Alexandria database"}, "ground_state": {"method": "r²SCAN", "program": "our DFT code", "energy_above_hull_meV_per_atom": 0, "magnetic_order": "none"}, "notes_on_the_results": {"notes": ["Within 1.5 eV of the Fermi level the density of states, per eV and atom and averaged over about 0.1 eV, is highest (0.57) at +0.95 eV. Within 1.5 eV of the Fermi level it is lowest (0.28) at −0.85 eV."]}, "run_times": {"this_property": ["Our DFT code, r²SCAN single point with density of states (8 atoms, 405 k-points, 2,048-point k-mesh for the density of states): 16 s on 16 vCPUs (AMD EPYC)."]}}